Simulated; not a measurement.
{"formula": "CsBa2MoF8", "space_group": "P2/m", "property": "effective masses", "method": {"name": "r²SCAN+U without spin–orbit coupling or phonons, as the bare bands' conductivity masses, averaged over each edge's carriers at 300 K", "program": "The DFT code and BoltzTraP2 26.3.1"}, "notes": ["A carrier's mass is the harmonic mean over directions.", "The distance to the next band is the least at one k-point, among the states within 0.1 eV of the edge.", "The moments are held in their order, which a real crystal may have lost at 300 K. Another order, even of nearly the same energy, can halve or double a heavy mass.", "Values are capped at 50 mₑ. A heavier mass is only rough, and the interpolation's noise can make it far too light.", "These masses can depend strongly on the U, and with the same U two codes differed by a quarter in one of our tests. Real carriers in such a crystal may hop as small polarons, which are left out.", "The remaining notes are on the crystal's structure and ground state.", "The gap in r²SCAN+U may be too narrow, but a U on Mo or W can also open a gap in a crystal that is really a metal.", "r²SCAN+U can choose the wrong magnetic order, or give one to a crystal that really has none."], "caution": "Some of these results are doubtful; see the notes after them.", "values": {"electron_mass_mₑ": 0.61, "electron_masses_by_direction_mₑ": {"at 16° from the normal to the ab plane": 0.54, "across that direction": 0.66}, "electron_density_of_states_mass_mₑ": 0.6, "effective_density_of_conduction_states_at_300_K_per_cm3": 1.2e+19, "distance_to_the_next_conduction_band_of_its_spin_eV": 0.26, "hole_mass_mₑ": "over 50", "hole_masses_by_direction_mₑ": {"along c": 22, "along b": "over 50", "normal to the bc plane": "over 50"}, "hole_density_of_states_mass_mₑ": 18, "effective_density_of_valence_states_at_300_K_per_cm3": 2e+21, "distance_to_the_next_valence_band_of_its_spin_eV": 0.13}, "structure": {"cell": {"a": 4.628, "b": 8.482, "c": 5.87, "beta": 98.91}, "sites": [["Cs", "1a", 0, 0, 0], ["Ba", "2l", 0.5, 0.258, 0.5], ["Mo", "1b", 0, 0.5, 0], ["F", "2m", 0.4299, 0, 0.7117], ["F", "2n", 0.4044, 0.5, 0.2095], ["F", "4o", 0.0568, 0.3197, 0.7657]], "relaxed_in": "r²SCAN+U (U = 2.7 eV on Mo)", "starting_structure": "a calculated one from the Alexandria database"}, "ground_state": {"method": "r²SCAN+U", "program": "dft", "energy_above_hull_meV_per_atom": 66, "magnetic_order": "antiferromagnetic"}, "notes_on_the_results": {"notes": ["Holes: 22.2 mₑ along c, 1200 along b and 1200 normal to the bc plane, with a harmonic mean of 64. Their density-of-states mass, with all bands and valleys, is 18.4 mₑ. At the edge's own wavevector, the next band of its spin lies 0.17 eV lower. Among the states within 0.1 eV of the edge, that vertical distance falls to about 0.13 eV.", "The magnetic cell is twice as large as the crystal's primitive cell. That folds the bands, so the next band can be the same one, brought from another wavevector."], "on_the_method": {"known_error": "We have no test on magnets or on bands as narrow as its holes', whose masses depend strongly on the functional and the U, and whose real carriers often hop as small polarons."}}, "run_times": {"this_property": ["r²SCAN+U single point with band energies, 6 runs (24 atoms, 96 k-points, spin-polarised): from 25 s (bands at 1 k-point) to 2.4 min (bands at 320 k-points) on 16 vCPUs, summing to 7.0 min.", "BoltzTraP2, band interpolation and Boltzmann transport (24 atoms, 12 bands, 262 irreducible k-points): 7 s on 4 vCPUs (AMD EPYC).", "Together these used 1.9 vCPU-hours."]}}